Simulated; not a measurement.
{"formula": "MgAgSb", "space_group": "F-43m", "property": "Seebeck coefficient against doping and temperature", "of": {"carriers": "holes"}, "method": {"name": "Boltzmann equation at a constant relaxation time, on HSE06's bands with spin–orbit coupling, as our own script fitted them to its levels and r²SCAN's", "program": "The DFT code and BoltzTraP2 26.3.1", "known_error": "In our tests on five undoped semimetals at 300 K, it had the wrong sign in two, and missed the measured coefficients by 8 to 79 μV/K, while it gave another, Fe₂VAl, a false gap of about 1 eV. In later tests with the DFT code on ScAs and WSi₂, whose bands overlap by over 1 eV, it had the right signs, and missed their small coefficients by up to 7 μV/K. Our only test on a doped crystal whose bands overlap by over 0.1 eV in r²SCAN was Cu₃SbSe₄, which is really a semiconductor, and there it missed measured coefficients by up to 370 μV/K."}, "notes": ["BoltzTraP2 interpolated the bands from 611 k-points that symmetry leaves distinct, and misses further points near the edges by about 1 meV.", "Each mass is that of one parabolic band with as many holes and the same conductivity or Seebeck coefficient. Those are of the holes alone, and count the undoped crystal's own among them.", "While one sign of carrier conducts, the coefficient depends on how the relaxation time changes with energy, and not on its length. The second set of values has scattering in proportion to the density of states, which in doped crystals missed measurements by more, nearly always falling short, and sometimes had the wrong sign. Among undoped semimetals it had the measured sign in CoSi, NbP, NbAs, TaAs and ScAs, but on r²SCAN's bands not in Fe₂VAl.", "Doping only moves the Fermi level in the static crystal's bands, which is crude at 10²¹ per cm³. Phonon drag and polarons are left out, and whether the crystal can be so doped or so heated isn't calculated."], "caution": "Some of these results are doubtful; see the notes after them.", "values": {"net_doping_per_cm3": [1e+18, 1e+19, 1e+20, 1e+21], "seebeck_coefficient_microvolt_per_K": {"300 K": [-1, -1, 0, 6], "600 K": [-1, -1, 1, 13], "900 K": [-1, -1, 1, 19]}, "seebeck_coefficient_with_scattering_by_density_of_states_microvolt_per_K": {"300 K": [-8, -8, -8, 5], "600 K": [-9, -9, -8, 9], "900 K": [-10, -9, -8, 11]}, "conductivity_over_relaxation_time_1e18_per_ohm_m_s": {"300 K": [120, 120, 120, 130], "600 K": [120, 120, 120, 130], "900 K": [130, 130, 130, 140]}, "undoped_seebeck_coefficient_microvolt_per_K": {"300 K": -1, "600 K": -1, "900 K": -1}, "undoped_seebeck_coefficient_with_scattering_by_density_of_states_microvolt_per_K": {"300 K": -8, "600 K": -9, "900 K": -10}, "undoped_conductivity_over_relaxation_time_1e18_per_ohm_m_s": {"300 K": 120, "600 K": 120, "900 K": 130}, "undoped_carriers_of_each_sign_per_cm3": {"300 K": 6.1e+20, "600 K": 6.3e+20, "900 K": 6.6e+20}, "fermi_level_below_the_valence_band_top_eV": {"300 K": [0.58, 0.58, 0.6, 0.77], "600 K": [0.58, 0.58, 0.6, 0.77], "900 K": [0.58, 0.58, 0.6, 0.77]}, "conductivity_mass_in_electron_masses": {"300 K": [0.3, 0.3, 0.31, 0.33], "600 K": [0.31, 0.31, 0.31, 0.33], "900 K": [0.31, 0.31, 0.31, 0.34]}, "seebeck_mass_in_electron_masses": {"300 K": [0.61, 0.61, 0.65, 0.74], "600 K": [0.63, 0.63, 0.64, 0.74], "900 K": [0.64, 0.64, 0.65, 0.74]}, "highest_power_factor_over_relaxation_time_1e10_W_per_m_K2_s": {"300 K": 0.53, "600 K": 2.2, "900 K": 4.8}, "doping_at_that_power_factor_per_cm3": {"300 K": 1e+21, "600 K": 1e+21, "900 K": 1e+21}, "seebeck_coefficient_at_that_power_factor_microvolt_per_K": {"300 K": 6, "600 K": 13, "900 K": 19}, "overlap_of_these_bands_eV": 1.01}, "structure": {"cell": {"a": 6.484}, "sites": [["Mg", "4a", 0, 0, 0], ["Ag", "4c", 0.25, 0.25, 0.25], ["Sb", "4b", 0.5, 0.5, 0.5]], "relaxed_in": "r²SCAN+rVV10", "starting_structure": "a measured one from the Crystallography Open Database"}, "ground_state": {"method": "r²SCAN+rVV10", "program": "dft", "energy_above_hull_meV_per_atom": 20, "magnetic_order": "none"}, "notes_on_the_results": {"notes": ["The bands are r²SCAN's, corrected by a fit to HSE06's own levels at 58 k-points. Near the edges the fit misses a point that is left out of it by about 2 meV, on average.", "The bands have an overlap of 1.01 eV, against an overlap of 0.88 eV in r²SCAN with spin–orbit coupling. A narrow gap or an overlap can change much with the method, and these results with it.", "Within 0.3 eV of their top, the valence bands have maxima at Γ (one valley).", "If the real crystal has a gap, even HSE06 may leave it too narrow or closed, since the structure was relaxed without one, which can move the bonds that set it.", "The undoped crystal's own electrons and holes change the coefficient by 10 μV/K or more up to 10²¹ per cm³ at 300 K, up to 10²¹ at 600 K and up to 10²¹ at 900 K, and the second set's often at heavier doping and lower temperature too. Those values, of which some even have their sign reversed, hang on the overlap, and on giving electrons and holes the same relaxation time.", "The undoped values hang on the overlap, and the coefficient above all on the assumption that electrons and holes have the same relaxation time.", "The highest power factor is sought among the dopings of 10¹⁷ to 10²¹ per cm³ that give the coefficient the carriers' own sign, and leave the Fermi level within 0.5 eV of the overlap. At 300, 600 and 900 K it is still rising at one of those limits. At 300, 600 and 900 K its coefficient is under 100 μV/K in size, so the carriers' own conduction of heat would leave a poor thermoelectric.", "The remaining notes are on the crystal's structure and ground state.", "Its volume ends 9% smaller than in the measured structure from which it began, which is beyond the usual error."]}, "run_times": {"this_property": ["r²SCAN single point, 2 runs (3 atoms): 4 s (5×5×5 k-mesh) and 8 s (15×15×15 k-mesh) on 4 vCPUs (AMD EPYC).", "r²SCAN single point with band energies, 3 runs (3 atoms, 9×9×9 k-mesh): from 7 s (bands at 12 k-points) to 11 s (bands at 332 k-points) on 4 vCPUs (AMD EPYC), summing to 28 s.", "r²SCAN+SOC single point with band energies, 5 runs (3 atoms, 9×9×9 k-mesh): from 11 s (bands at 4 k-points) to 24 s (bands at 119 k-points) on 4 vCPUs (AMD EPYC), summing to 75 s.", "r²SCAN+SOC single point with band energies, 2 runs (3 atoms, 9×9×9 k-mesh): 11 s (bands at 248 k-points) and 12 s (bands at 246 k-points) on 16 vCPUs (AMD EPYC).", "Gaussian-process model of a hybrid's correction to the bands, 3 runs: 2 s each on 4 vCPUs (AMD EPYC), summing to 6 s.", "HSE06+SOC single point with band energies, 2 runs (3 atoms, 5×5×5 k-mesh, light settings): 35 s (bands at 20 k-points) and 47 s (bands at 28 k-points) on 16 vCPUs (AMD EPYC).", "BoltzTraP2, band interpolation and Boltzmann transport (3 atoms, 10 bands, 611 irreducible k-points): 37 s on 4 vCPUs (AMD EPYC).", "BoltzTraP2, band interpolation and search for valleys (3 atoms, 10 bands, 611 irreducible k-points): 31 s on 4 vCPUs (AMD EPYC).", "Together these used 41 vCPU-minutes."]}}